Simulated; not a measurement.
{"film": "amorphous In–Ga–Zn oxide (In:Ga:Zn = 1:3:6)", "defect": "one added Cl", "series": "Added Cl atoms in amorphous In–Ga–Zn oxide (In:Ga:Zn = 1:3:6), from site to site", "method": "Plane-wave PAW DFT in our DFT code, at the one k-point (¼, ¼, ¼) and at the film's own fixed lattice. r²SCAN found the structures, with the middle of a smooth cutoff at 330 eV in the searches and then at 540 eV. HSE06, DD-PBE0 and HISS are single points at those structures, at 510 eV. DD-PBE0 has 1/ε∞ = 0.288 of exact exchange, by the film's calculated ε∞, and HISS is a double range-separated hybrid. An even number of electrons was relaxed without spin, and then tested for a lower magnetic state in r²SCAN, but not in the hybrids. \"HSE06, relaxed\" is no single point, but has each structure converged again in HSE06. At each charge DFT relaxed starting structures about the site. Where a first round of those gave a form of the wanted sort, with an even number of electrons, a learned potential proposed more. The lowest form of that sort was taken, which needn't be the lowest in the cell. Where hops were searched, it then settled, step by step, into any lower minimum that it reaches with its charge kept, either over less than 0.2 eV or, if that minimum is no hop away, by a way no higher than its lowest hop. The film wasn't annealed about it. Only the ion Cl⁻ was searched, between the film's atoms or in the place of an O that it pushes out. The first starts lay within about 3.5 Å of the chosen O, and were followed wherever they relaxed to. A formation energy has the Fermi level at the same method's conduction edge, counts Cl from ½Cl₂ at rest, and has Kumagai and Oba's correction for a charge's images. The edges are from a 2×2×2 mesh through Γ. Electrons that spread over more than a quarter of the atoms are the band's, and give no value. Atoms' charges and spins, lengths and harmonic wavenumbers are r²SCAN's, the last with all but the defect's own atoms held. A free energy adds the ideal gases, those atoms' modes and an O₂'s spin states, less the chosen O's three modes for each O of the film that those atoms include or replace, and no other change in the film's vibrations or edges. To see whether the glass itself had relaxed, each of r²SCAN's forms was undone and relaxed, which can miss a gain. A form one hop away wasn't, and may include one. It's the end of a hop that was recorded, and others may end lower. In, Ga and Zn count as bonded to O, F or N within 2.65, 2.35 and 2.5 Å, and to Cl within 0.35 more. Two anions are bonded within 2.1 Å, or 2.3 with Cl. A metal's count of O leaves out an added O₂. Its bond to O is broken or made if it passes that length by 0.15 Å on both sides. Coordinates are in Å from the middle of the defect's anions, or from the O that has most of a lone hole, as are a form's distances to the chosen site and to other forms. The film's change leaves out any atom that is added or taken out, with its bonds.", "film's_making": "The film is modelled by 8 cubic, periodic and stoichiometric cells of 154 atoms, with no surface and no hydrogen of their own. A learned potential cooled each from a melt, at 10 K/ps from 1,900 to 700 K, at no pressure. r²SCAN relaxed the cells to zero pressure, though a cube keeps a shear stress of about 1 GPa, and aged them: it put a vacancy (neutral, and +2) or a proton at each O, or a hydride beside each metal atom, relaxed, undid that and relaxed again, and kept any form that was over 0.04 eV lower with no O–O or metal–metal bond. A wider search can still find lower ones. A sputtered or ALD film isn't made so, and its structure may differ.", "known_errors": "At 30 sites of ten such defects in three compositions, r²SCAN's search was repeated with up to twice the starts and other random shakes. Of their 55 forms, 51 kept their energy within 0.05 eV. The other four differed by 0.3 to 0.5 eV (20 to 35% of r²SCAN's mean gap), two each way, so a search can miss a lower form. In cells four times as large, relaxed again in r²SCAN at the lower cutoff and with no new search, 55 formation energies moved by 0.13 eV, and 39 levels by 0.12 (root mean squares; both about 9% of that gap). Those of charged added O, of two holes and of two trapped electrons moved by up to 0.5. At the same structures, 16 r²SCAN levels differed in VASP by 0.04 eV, and 47 formation energies by 0.08 (root mean squares; 3 and 6% of that gap).", "lab_check": "No energy or level of this defect in an amorphous film was compared with a measurement, so those and their trends with composition are unchecked. In crystals, the enthalpies of making ZnCl₂, GaCl₃ and InCl₃ from their metals' oxides and Cl₂, with O₂ given off, were compared with measured ones, at 298 K and with r²SCAN's harmonic modes. HSE06's were 0.06 eV off for each Cl (a root mean square; 25% of these small enthalpies), within our bar of 0.2 eV, r²SCAN's 28%, DD-PBE0's 24% and HISS's 9%. HSE06's changes between metals were off by 12% of the measured changes, within our bar of 50%. None has dispersion, which would lower these open crystals, so errors may cancel there. HSE06's gap of amorphous InGaZnO₄ is 21% under measured ones, and DD-PBE0's and HISS's are 8 to 9% over.", "cell": {"atoms": "In7 Ga21 Zn42 O84", "side_Å": 12.43, "film's_density_g/cm³": 5.44}, "site": "cell 6, site 96, an O that was chosen at random, apart from its cell's others", "cell's_gap_eV": {"r²SCAN": 1.45, "HSE06": 2.62, "DD-PBE0": 3.69, "HISS": 3.51, "HSE06, relaxed": 2.67}, "calculated_static_permittivity_in_the_correction": 11.7, "charges": [{"charge": "−1", "starting_structures": "45", "it_is": "a chloride ion", "its_anions": [{"atom": "Cl", "its_metals_(and_how_many_O_each_has)": "Ga at 2.49 Å (4 O), Zn at 2.53 Å (4 O), Zn at 2.70 Å (4 O)", "Bader_charge_e": -0.69}], "from_the_chosen_site_Å": 4.2, "film's_change": {"furthest_move": "O by 0.84 Å", "move_over_0.5_Å": "3 O", "bonds_broken": "2 Zn–O", "bonds_made": "2 Ga–O"}, "atoms_within_3.5_Å_xyz": "Cl 0.00 0.00 0.00; Ga -0.64 2.05 1.26; Zn -1.07 -1.39 -1.83; Zn 2.24 0.43 1.44; O 0.74 -2.18 -1.65; O -1.34 2.48 -0.50; Zn -2.27 -1.65 0.59; O 1.20 2.09 1.68; O -0.94 -2.10 2.02; O -2.89 -0.62 -1.00; Zn 0.98 -2.56 1.61; O 1.46 -0.84 2.73; O -1.33 1.09 2.74; Zn -0.44 -0.63 3.23; O 3.37 -0.16 -0.04; Zn -2.76 1.29 -1.49; Zn -0.31 2.53 -2.31", "its_own_atoms'_wavenumbers_cm⁻¹": [248, 185, 135], "formation_energy_eV": {"r²SCAN": -1.08, "HSE06": -0.96, "DD-PBE0": -1.46, "HISS": -1.46, "HSE06, relaxed": -0.99}, "of_which_the_images'_correction_in_r²SCAN_eV": 0.12, "to_add_for_a_free_energy_eV": {"against": "1 bar of Cl₂", "100 °C": 0.34}}], "note_on_the_runs": "A run of rough relaxations has up to four, with the time of all and the steps of the longest.", "run_times": ["rough r²SCAN relaxations of a search, in our DFT code, 13 runs (154 to 155 atoms): 129 to 899 s each on 4 vCPUs (AMD EPYC, Intel Xeon).", "relaxations with a learned potential, and not DFT (155 atoms): 6 s on one shared H100.", "r²SCAN relaxation and single point, in our DFT code, 2 runs (154 to 155 atoms): 198 to 256 s each on 8 vCPUs (AMD EPYC, AMD EPYC 9755).", "single points in HSE06, DD-PBE0, HISS, with the search for lower states, in our DFT code (155 atoms): 37 s on one H100.", "HSE06 relaxation and single point, in our DFT code (155 atoms): 21 s on one H100.", "r²SCAN force constants by finite differences, in our DFT code, 2 runs (154 to 155 atoms): 198 to 274 s each on 8 vCPUs (AMD EPYC, Intel Xeon).", "the molecule Cl₂ in each method, with its modes, in our DFT code (2 atoms): 319 s on 8 vCPUs (Intel Xeon).", "rough r²SCAN relaxations of a search, in our DFT code (154 atoms): 48 s on 8 vCPUs (AMD EPYC).", "single points in HSE06, DD-PBE0, HISS, with the search for lower states, in our DFT code (154 atoms): 46 s on one H200.", "HSE06 relaxation and single point, in our DFT code (154 atoms): 23 s on one H200.", "single points in r²SCAN, HSE06, DD-PBE0, HISS, with the search for lower states, in our DFT code (154 atoms): 112 s on one H200.", "single points in HSE06, with the search for lower states, in our DFT code (154 atoms): 38 s on one H200."]}